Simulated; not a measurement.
{"formula": "La2GeN", "space_group": "Cmcm", "property": "electric field gradients and quadrupole couplings", "method": {"name": "r²SCAN", "program": "dft", "known_error": "In our tests on 74 crystals, 83 quadrupole couplings of various elements lay typically 10% from the measured ones, and within 25% four times in five, though small ones can be far off."}, "notes": ["The gradients are for atoms at rest. Vzz is the tensor's principal value of largest size. A coupling is the size of eQVzz/h, for the isotope's tabulated quadrupole moment Q (Stone, IAEA, INDC(NDS)-0833, 2021). A site's number counts its element's sites in the structure's order."], "caution": "Some of these results are doubtful; see the notes after them.", "structure": {"cell": {"a": 4.206, "b": 21.875, "c": 3.976}, "sites": [["La", "4c", 0, 0.0835, 0.25], ["La", "4c", 0, 0.3029, 0.25], ["Ge", "4c", 0, 0.4631, 0.25], ["N", "4c", 0, 0.1955, 0.25]], "relaxed_in": "r²SCAN", "starting_structure": "a calculated one from the Alexandria database"}, "values": {"sites": {"La1": {"Vzz_1e21_V_per_m2": -10.2, "asymmetry": 0.26, "isotope": "139La", "quadrupole_coupling_size_MHz": 50.7, "highest_NQR_line_MHz": 10.8}, "La2": {"Vzz_1e21_V_per_m2": -4.11, "asymmetry": 0.55, "isotope": "139La", "quadrupole_coupling_size_MHz": 20.5, "highest_NQR_line_MHz": 4.25}, "Ge": {"Vzz_1e21_V_per_m2": -11.2, "asymmetry": 0.37, "isotope": "73Ge", "quadrupole_coupling_size_MHz": 53.2, "highest_NQR_line_MHz": 8.77}, "N": {"Vzz_1e21_V_per_m2": -4.6, "asymmetry": 0.05, "Vzz_axis": "along b (towards a neighbouring La)", "isotope": "14N", "quadrupole_coupling_size_MHz": 2.27, "highest_NQR_line_MHz": 1.73}}}, "ground_state": {"method": "r²SCAN", "program": "dft", "energy_above_hull_meV_per_atom": 101, "magnetic_order": "none"}, "notes_on_the_results": {"notes": ["By Löwdin's projections, N's p orbital along the axis of Vzz holds 1.43 electrons, and the two across it 1.34 each on average. These counts move charge from anions to cations, so they compare only between sites with like neighbours, and to about 0.03 electron. In our tests an imbalance of under 0.2 electron followed the gradient poorly.", "At La1, La2 and Ge, a coarser mesh of k-points may change the gradient by up to a quarter, or by 0.04 × 10²¹ V/m² where it is small."]}, "run_times": {"this_property": ["r²SCAN single point with electric field gradients, 2 runs (8 atoms): 12 s (990 k-points) and 19 s (2,340 k-points) on 16 vCPUs (Intel Xeon).", "r²SCAN single point (8 atoms, 528 k-points): 50 s on 4 vCPUs (Intel Xeon).", "Together these used 12 vCPU-minutes."]}}